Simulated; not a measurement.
{"formula": "SrCaAu", "space_group": "Pnma", "property": "Mössbauer parameters", "of": {"nucleus": "197Au"}, "method": {"name": "r²SCAN", "program": "dft", "known_error": "Those of linear gold(I) were 11 to 38% too small, and those of square-planar gold(III) up to 1.9 mm/s off, most of all where the measured one is near zero."}, "notes": ["Spin–orbit coupling is left out, which can move the gradients at and beside Au. In our tests it moved some heavy elements' by next to nothing, and Bi's in Bi₂Se₃ by over half.", "The line was fitted to shifts from −1.47 to +2.45 mm/s, so one outside that range may be further off."], "structure": {"cell": {"a": 8.23, "b": 4.744, "c": 9.699}, "sites": [["Sr", "4c", 0.0253, 0.25, 0.1714], ["Ca", "4c", 0.143, 0.25, 0.5655], ["Au", "4c", 0.2701, 0.25, 0.8758]], "relaxed_in": "r²SCAN", "starting_structure": "a guess, made by putting other elements into another crystal's structure, and relaxing or resizing it with learned potentials"}, "values": {"sites": {"Au": {"isomer_shift_mm_per_s": null, "quadrupole_splitting_mm_per_s": -0.83, "Vzz_1e21_V_per_m2": -7.67, "asymmetry": 0.38, "Vzz_axis": "at 55° to its shortest bond (to Ca)"}}}, "ground_state": {"method": "r²SCAN", "program": "dft", "energy_above_hull_meV_per_atom": 8, "magnetic_order": "none"}, "notes_on_the_results": {"notes": ["The parameters are for atoms at rest. Velocities are for the γ ray of 77.3 keV. The splitting has the sign of eQVzz, for the ground level's tabulated quadrupole moment Q of +547 mb (Stone, IAEA, INDC(NDS)-0833, 2021).", "At Au the isomer shift comes out as +6.50 mm/s.", "By Löwdin's projections in the DFT code, Au's d orbitals hold 9.69 electrons, and dxy + dx²−y² − (dxz + dyz)/2 − dz² is 0.00, with z along the axis of Vzz. These counts move charge from anions to cations, so they compare only between sites with like neighbours, and to about 0.03 electron. A positive imbalance makes Vzz more positive, but uneven p orbitals, which aren't counted, often outweigh it.", "The isomer shift is against a source in Pt, from the density at the nucleus by a straight line that is fitted to the measured shifts of 12 sites. It misses those by nearly a fifth of their range, so the shift isn't given as a value.", "The remaining notes are on the crystal's structure and ground state.", "The crystal lies 8 meV per atom above another structure of this formula, one from Alexandria in space group Pbca."]}, "run_times": {"this_property": ["r²SCAN single point with electric field gradients (12 atoms, 500 k-points): 50 s on 4 vCPUs (Intel Xeon).", "r²SCAN single point with electric field gradients on a coarser k-mesh as a check (12 atoms, 240 k-points): 28 s on 4 vCPUs (Intel Xeon).", "r²SCAN single point (12 atoms, 240 k-points): 16 s on 16 vCPUs (AMD EPYC).", "Together these used 9.5 vCPU-minutes."]}}